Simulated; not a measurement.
{"formula": "Mg3Au", "space_group": "P6_3/mmc", "property": "relaxed structure and formation energy", "method": {"name": "r²SCAN", "program": "our DFT code", "known_error": "On alloys and other crystals with few anions or none in our tests, it missed measured formation enthalpies by 0.05 eV per atom and volumes by 1.5% on average. Its competing phases and elements may have used one too. Put on one zero, their energies agreed within 0.13 meV per atom in nine of ten, but about one magnetic run in fifty ended in another state."}, "notes": ["A learned potential took the relaxation's first steps, and DFT finished it. No distortion of lower symmetry was looked for, except any that an order of spins or orbitals brings, so the crystal may be unstable against one.", "The values with spin–orbit coupling rest on a further run, with no atom moved. All the others leave it out. In our tests on six compounds, our DFT code and VASP differed by 0.01 eV per atom on average in the coupling's effect on the formation energy.", "The hull is built from a list of measured and predicted phases of these elements, in the same method. Most of those were relaxed by a learned potential and then loosely by DFT, which in a few left the potential's cell as it was.", "In our tests the cohesive energies of 22 transition metals missed by 0.4 eV per atom on average, and a compound carries its elements' errors in proportion.", "The states at the Fermi level are averaged over about 0.1 eV.", "A label such as Mg1 counts that element's sites, in the structure's order.", "The formation energy is relative to hcp Mg and fcc Au.", "A real form can lie above another if it is made at high pressure or temperature. DFT can also misrank two forms, as r²SCAN puts rutile above anatase, and hcp Co above bcc."], "values": {"formation_energy_eV_per_atom": -0.415, "energy_above_hull_meV_per_atom": 19, "cohesive_energy_eV_per_atom": 2.55, "band_gap_eV": 0.0, "states_at_fermi_level_per_eV_per_atom": 0.27, "unenhanced_sommerfeld_coefficient_mJ_per_K2_per_mol_of_atoms": 0.65, "density_g_per_cm3": 5.6, "volume_Å3_per_atom": 20.02, "magnetic_order": "none", "formation_energy_with_spin_orbit_eV_per_atom": -0.437, "band_gap_with_spin_orbit_eV": 0.0, "states_at_fermi_level_with_spin_orbit_per_eV_per_atom": 0.28, "dimensions_of_bonding": 3, "is_polar": false, "nearest_neighbours_Å": {"Mg–Au": 2.7}, "neighbours": {"Mg1": "3 Au at 2.70 Å and 6 Mg at 3.07 Å", "Mg2": "4 Au (1 at 2.77 and 3 at 3.07 Å) and 7 Mg (1 at 2.93, 3 at 3.00 and 3 at 3.07 Å)", "Au": "11 Mg (3 at 2.70, 2 at 2.77 and 6 at 3.07 Å)"}, "lowest_mixture_of_other_formulas": [{"formula": "Mg5Au2", "space_group": "Ibam", "share_of_atoms": 0.875, "formation_energy_eV_per_atom": -0.454, "structure_is_from": "Alexandria"}, {"formula": "Mg", "share_of_atoms": 0.125}], "energy_above_that_mixture_meV_per_atom": -18}, "measured": ["Measured: volume 19.72 Å³/atom (diffraction)."], "structure": {"cell": {"a": 4.675, "c": 8.461}, "sites": [["Mg", "2b", 0, 0, 0.25], ["Mg", "4f", "1/3", "2/3", 0.5771], ["Au", "2c", "1/3", "2/3", 0.25]], "relaxed_in": "r²SCAN", "before_relaxation": {"source": "a calculated one from the Materials Project", "space_group": "P6_3/mmc", "cell": {"a": 4.664, "c": 8.477}, "sites": [["Mg", "2b", 0, 0, 0.25], ["Mg", "4f", "1/3", "2/3", 0.5774], ["Au", "2c", "1/3", "2/3", 0.25]]}}, "notes_on_the_results": {"notes": ["The crystal lies 19 meV per atom above another structure of this formula, a measured one (COD 1510235) in space group P-3c1. That structure has a formation energy of −0.434 eV per atom and 19.9 Å³ per atom, and is listed with 24 atoms in its primitive cell. On its own mesh of k-points, that structure's gap is zero in r²SCAN.", "The relaxed crystal is itself among the listed phases, one from the Materials Project, and the Materials Project or the COD lists a sample in its space group.", "No moments survive from a start with parallel spins."]}, "run_times": {"relaxation_and_ground_state": ["Our DFT code, r²SCAN single point, 4 runs (8 atoms): from 5 s (75 k-points, spin-polarised) to 8 s (726 k-points) on 4 vCPUs (AMD EPYC), summing to 26 s.", "Our DFT code, r²SCAN relaxation (8 atoms, 320 k-points, 5 steps): 12 s on 4 vCPUs (AMD EPYC).", "Our DFT code, r²SCAN single point with band energies (8 atoms, 405 k-points, bands at 128 k-points): 16 s on 4 vCPUs (AMD EPYC).", "Our DFT code, r²SCAN single point with density of states (8 atoms, 144 k-points, 1,152-point k-mesh for the density of states): 9 s on 4 vCPUs (AMD EPYC).", "Our DFT code, r²SCAN+SOC single point with density of states (8 atoms, 144 k-points, 1,152-point k-mesh for the density of states): 11 s on 16 vCPUs (AMD EPYC).", "Together these used 7.1 vCPU-minutes."]}}